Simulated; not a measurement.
{"formula": "BiSnSbO6", "space_group": "P-31c", "property": "point defect", "of": {"defect": "Dy on Bi's site"}, "method": {"name": "HSE06 supercell at one k-point, with the atoms held where r²SCAN left them after a search in PBEsol, and corrected for its size, with the 4f electrons of Dy held in the core, as many as Dy³⁺ has", "program": "VASP 6.6.1, with our DFT code for the band gap and the permittivities, and pydefect 0.10.1 for the correction", "known_error": "This sort of defect wasn't checked systematically, but donors' levels deeper than 0.1 eV were 0.3 eV from measured ones on average, and anion vacancies' 0.5 eV; any level at which the 4f shell of Dy gains or loses an electron is missing, and so is any charge that needs one."}, "notes": ["Charges from +2 to −2 were calculated, in a supercell of 72 atoms whose images lie 9.9 Å apart. There, at one mean-value k-point, away from Γ, VASP relaxed 17 defect structures with PBEsol, and then, with r²SCAN, the best at each charge that the defect held. A relaxation stops, often at its first step in the second functional, once it is predicted to gain under 4 meV more in the first or 8 meV in the second, and that gain is counted. One that runs out of steps may have up to 50 meV left. The size correction (after Kumagai and Oba) uses a static permittivity of 23 to 24 by axis.", "The 4f electrons of Dy are held in the core, so any band edge, level or trapping that they would bring is left out.", "An electron that might trap itself beside it wasn't sought. Only the nearest neighbours are listed, so longer bonds may be left out.", "In such a compound of Bi, HSE06's gap may be too wide as well as too narrow, and the levels' depths err with it.", "The remaining notes are on the crystal's structure and ground state.", "With spin–orbit coupling a gap in r²SCAN is usually too narrow, so it needn't be nearer the real one than the gap without."], "values": {"host_band_gap_eV": 3.44, "stable_charges": [0], "transition_levels": []}, "structure": {"cell": {"a": 5.359, "c": 9.925}, "sites": [["Bi", "2b", 0, 0, 0], ["Sn", "2c", "1/3", "2/3", 0.25], ["Sb", "2d", "2/3", "1/3", 0.25], ["O", "12i", 0.0104, 0.3699, 0.6395]], "relaxed_in": "r²SCAN", "starting_structure": "a calculated one from the Alexandria database"}, "ground_state": {"method": "r²SCAN", "program": "our DFT code", "energy_above_hull_meV_per_atom": 29, "magnetic_order": "none"}, "notes_on_the_results": {"notes": ["VASP then ran HSE06 on one of the defect's structures and on the perfect cell, with the atoms held. Those are the states that were stable in r²SCAN or might become so, and the hybrid hasn't tested any other charge. The valence-band top is the perfect cell's highest level, moved by r²SCAN's step from its k-point to the true top, and the gap of 3.4 eV is HSE06's by our DFT code. These values leave out spin–orbit coupling, which narrows the ground state's gap by 0.38 eV.", "The defect is neutral at every Fermi level, with no level found in the gap. No positive state was found to be stable in the gap. No negative state was found to be stable in the gap.", "Counting from the valence-band top, the study from r²SCAN's energies, in the same gap, has no level in the gap.", "At a charge of 0, it has 6 O at 2.33 Å, where Bi had 6 O at 2.40 Å.", "The remaining notes are on the crystal's structure and ground state.", "Without spin–orbit coupling, a wide gap in r²SCAN of an oxide of Bi is typically within about 10% of the measured edge of absorption."]}, "run_times": {"this_property": ["Our DFT code, r²SCAN single point (18 atoms, 48 k-points): 13 s on 4 vCPUs (AMD EPYC).", "Our DFT code, HSE06 single point (18 atoms, 48 k-points): 42 s on 16 vCPUs (AMD EPYC).", "Our DFT code, r²SCAN single point with band energies (18 atoms, 75 k-points, bands at 4 k-points): 10 s on 4 vCPUs (AMD EPYC).", "Our DFT code, r²SCAN DFPT Γ-point phonons, permittivity and Born charges with their ground state (18 atoms, 48 k-points, further k-points of its own for the field's response): 47 s on 16 vCPUs (AMD EPYC).", "pydefect, finite-size charge corrections, 16 runs: 2 to 3 s each on 4 vCPUs, summing to 33 s.", "Its runs, timed or not, include those on the perfect crystal, and the semilocal search for the defect's structures."]}}